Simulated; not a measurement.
{"formula": "ScPt6Ga", "space_group": "P4/mmm", "property": "Bader charges", "method": {"name": "r²SCAN, with Bader's analysis of the density", "program": "our DFT code", "known_error": "In our tests on over 100 crystals, our DFT code's and VASP's mean charges of an element differed by 0.01 e in the median, and by about 0.3 e at most, in perchlorates, where our DFT code's match a calculation with all the electrons."}, "notes": ["Sites are numbered by element in the order of the structure's list, and are given only where an element's atoms differ by 0.05 e or more.", "A Bader charge is not an oxidation state: in a salt it's usually smaller, and in an alloy it also counts how the atoms share the space.", "Our own script averages the atoms' charges, and gives any maximum of the density on a bond between two like atoms of a non-metal or metalloid to those atoms.", "Electrons between the atoms, as in an electride, count as an atom's unless the density has a maximum there.", "The values leave out spin–orbit coupling."], "values": {"mean_charges_e": {"Sc": 1.72, "Pt": -0.45, "Ga": 0.97}, "charges_of_unlike_sites_e": {"Pt1": -0.54, "Pt2": -0.34, "Pt3": -0.45}, "mean_basin_volumes_Å3": {"Sc": 9.0, "Pt": 17.2, "Ga": 10.4}}, "structure": {"cell": {"a": 3.956, "c": 7.845}, "sites": [["Sc", "1a", 0, 0, 0], ["Pt", "1c", 0.5, 0.5, 0], ["Pt", "1d", 0.5, 0.5, 0.5], ["Pt", "4i", 0, 0.5, 0.2544], ["Ga", "1b", 0, 0, 0.5]], "relaxed_in": "r²SCAN", "starting_structure": "a calculated one from the Alexandria database"}, "ground_state": {"method": "r²SCAN", "program": "our DFT code", "energy_above_hull_meV_per_atom": 0, "magnetic_order": "none"}, "run_times": {"this_property": ["Our DFT code, r²SCAN single point with Bader charges (8 atoms, 810 k-points): 25 s on 4 vCPUs (AMD EPYC)."]}}